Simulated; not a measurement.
{"reaction": "[Sb(OH)₄]⁻ + C₆H₈O₇ ⇌ [Sb(C₆H₄O₇)(H₂O)₂]⁻ + 2 H₂O", "what": "Exchange of hydroxide, oxide or water for C₆H₈O₇, to give Sb(III) with 1 × citrate, at a net charge of −1", "ligand": {"name": "citrate", "as_a_neutral_molecule": "C₆H₈O₇", "SMILES_without_its_movable_protons,_and_with_its_donors_numbered": "[O-:1]C(CC([O-:4])=[O:5])(CC([O-:6])=[O:7])C([O-:2])=[O:3]"}, "about": "An equilibrium in water at 25 °C and infinite dilution, of the sort that decides what wet etches, cleans and polishes dissolve and keep in solution. A complex here has one central atom, and is given in its lowest form found, with whatever number of bound waters that has. Ions and ligands are crossed to fill series, so many of these species would really precipitate, polymerise or react further, or form too slowly to be seen, and none of that is considered.", "series": ["Exchange of hydroxide, oxide or water for C₆H₈O₇, to give M(III) with 1 × citrate, at a net charge of −1", "Exchange of hydroxide, oxide or water for L, with a charge of 0, to give Sb(III) with 1 × L, at a net charge of −1", "Exchange of hydroxide, oxide or water for C₆H₈O₇, to give Sb(III) with n × citrate, at a net charge of −1", "Exchange of hydroxide, oxide or water for C₆H₈O₇, to give Sb(III) with 1 × citrate, at a net charge of q"], "method": {"solvent": "There are two models of the water, both inside a continuum. The fuller one gives each solute 12 explicit outer waters, beyond any that are bound to its centre. The other has no outer waters. The continuum has no hydrogen bonds, and hydrates small or highly charged ions too weakly, so without outer waters a reaction that neutralises charge is often too favourable by many powers of ten.", "structures": "The learned potential OrbMol-v2, with a cheap continuum and corrections from DFT, searched the number of bound waters, the donors, the protons' places, the shape and the conformation. The lowest forms were then relaxed in B3LYP-D4 by PySCF, in C-PCM water with SMD's radii, with def2-SVP on H to F, def2-TZVP on heavier atoms (less the main groups' f functions), and diffuse functions on N, chalcogens and halogens. They were ranked by their free energy in ωB97M-V, the main method, less 8 kJ/mol for each bound water, which is our estimate of its gain from outer waters. The lowest was given outer waters, as were any close second and any likely form with one or two more bound waters, which may last only among outer ones. The lowest of those was then taken, by that method and the potential's vibrations, or by DFT's own where those were in doubt. It's used in every method. The model with no outer waters uses the form from which that cluster was begun, which needn't be its own lowest. Except under its clusters, a species is described below as it is with no outer waters.", "outer_waters": "The learned potential searched about 250 arrangements of the outer waters on that form, and B3LYP-D4 relaxed the whole of the likeliest cluster in which the solute keeps its protons and ligands. Its vibrations are from one-sided differences of DFT's forces, less the potential's estimate of their anharmonic error. A solute X has the chemical potential of X(H₂O)₁₂, less that of (H₂O)₁₂ at a twelfth of the liquid's concentration. One minimum so stands for the liquid's many arrangements. Bound waters may come off as it relaxes, which leaves more than 12 outer ones, and those further ones are subtracted at water's own chemical potential. The solute's conformation isn't searched again among the waters, so it may keep an inner hydrogen bond that they would really open. A free ligand, or an ion with only water's ligands, usually has the mean of two or three independent searches. Any CCSD(T) value with outer waters is ωB97M-V's, plus what CCSD(T) changes in the reaction without them, in which each proton is for this counted as H₃O⁺ less H₂O. There is none if a species has another form among the waters.", "free_energies": "All methods share the terms for nuclear motion: a rigid rotor with B3LYP-D4's unscaled harmonic vibrations, from differences of its forces, with Grimme's free-rotor entropy for modes under about 100 cm⁻¹. Small imaginary wavenumbers, which waters' nearly free turns often give, count as real. The terms include the spin's multiplicity and the symmetry number, which for a complex and its clusters is that of its donors on the nearest ideal polyhedron, halved if it's chiral and its ligand isn't. A linear complex has the whole molecule's, if that is larger. Other forms, conformers and orbital degeneracy aren't counted. Solutes are at 1 mol/L, and water is the pure liquid.", "open_forms": "Where one of the free ligand's lowest forms was closed by a hydrogen bond from an acidic OH, its open conformers were searched too, and the lowest was also given outer waters, unless it lay far higher.", "energies": "Final energies are single points by PySCF, in the def2-TZVPD basis with density fitting, in SMD's continuum of water at 25 °C, with SMD18's radii for Br and I and at least 2 Å for each metal. Elements past Kr have def2's scalar-relativistic core potentials, and there is no other relativity, no spin–orbit coupling and no counterpoise correction. The second continuum is C-PCM, with 1.2 times the van der Waals radii (1.32 Å for H, and at least 2.4 Å for metals) and no surface tensions. The values in a vacuum are on the same structures. There most ions with two or more negative charges don't bind their last electrons, which only the basis holds in.", "water": "With outer waters, a water molecule's chemical potential is the step from (H₂O)₁₂ to (H₂O)₁₃, by the means of about 16 searches of each. Without them, it's that of one molecule in the continuum, at 55.34 mol/L.", "properties": "Charges, spins and Wiberg's bond orders are of ωB97M-V's orbitals in SMD, in intrinsic atomic orbitals that are built on the free atoms' Hartree–Fock orbitals. The frontier levels are that calculation's too, where the lowest empty one is often a diffuse state, and the dipole is about the centre of mass.", "tests": "Of 464 species that were searched again with twice the starts, 13 came out over 14 kJ/mol lower with outer waters, which is 2.5 powers of ten in a constant, and 13 as much higher. The largest fall was 25 kJ/mol. Of 925 searches of outer waters on ions that had several, 1 ended over 25 kJ/mol above their middle one, or the lower of two. Such a stray is left out, but wouldn't be noticed in a complex with a ligand, which nearly always has only one. In 189 reactions with no outer waters, ωB97M-V/def2-QZVPPD was 2.9 kJ/mol from the main method on average (4.2% of their free energies' mean size). In 189 reactions with no outer waters, ωB97M-V by Psi4 was 0.9 kJ/mol from the main method on average (1.3% of their free energies' mean size).", "runs": "The runs below include those on rival forms, whose warnings needn't apply to the forms that are used."}, "results": [{"model": "with 12 outer waters", "equation": "[Sb(OH)₄]⁻ + C₆H₈O₇ ⇌ [Sb(C₆H₄O₇)(H₂O)₂]⁻ + 2 H₂O", "known_error": "We found too few measured constants of this sort to check it. As a rough guide, this is the check of our binding constants. Against 553 binding constants that were measured, or follow from measured constants, ωB97M-V's values with 12 outer waters were 2.5 powers of ten off on average (50% of their mean size), with a mean error of +1.8.", "scatter": "Independent searches of one solute's outer waters scatter by about 6 kJ/mol, which here is a standard deviation of about 1.3 in the value.", "log₁₀ K of exchange": {"ωB97M-V": 12.3, "PBE0-D3(BJ)": 13.2, "r²SCAN-D4": 11.0}, "agreement": "The 3 methods agree in sign, and span 2.2, or 18% of ωB97M-V's value. They share the structures and the model of the water, whose errors aren't in that spread."}, {"model": "with no outer waters", "equation": "[Sb(OH)₄]⁻ + C₆H₈O₇ ⇌ [Sb(C₆H₄O₇)(H₂O)₂]⁻ + 2 H₂O", "known_error": "We found too few measured constants of this sort to check it. As a rough guide, this is the check of our binding constants. Against 553 binding constants that were measured, or follow from measured constants, ωB97M-V's values with no outer waters were 9.3 powers of ten off on average (185% of their mean size), with a mean error of +9.3.", "log₁₀ K of exchange": {"ωB97M-V": 14.7, "PBE0-D3(BJ)": 15.4, "r²SCAN-D4": 14.2, "LC-ωPBE-D3(BJ)": 15.8}, "agreement": "The 4 methods agree in sign, and span 1.6, or 11% of ωB97M-V's value. They share the structures and the model of the water, whose errors aren't in that spread.", "in_another_continuum": {"ωB97M-V in C-PCM": 13.1}}], "free_energy's_parts_kJ_per_mol": {"ωB97M-V energy in a vacuum": -9.0, "ωB97M-V SMD solvation": -67.0, "B3LYP-D4 nuclear motion, with spin and symmetry": -7.8, "total with no outer waters": -83.8, "ωB97M-V change to the model with outer waters": 13.6, "total with 12 outer waters": -70.2}, "species": [{"species": "[Sb(OH)₄]⁻", "spin": "singlet", "coordination_number": 4, "shape": "seesaw", "bonds_to_the_centre": [{"donor": "OH", "B3LYP-D4_lengths_Å": [2.046, 2.047, 2.145, 2.206], "ωB97M-V_bond_orders": [0.63, 0.63, 0.52, 0.46]}], "ωB97M-V_charges_e": {"Sb": 1.53, "OH, on average": -0.63}, "most_positive_proton": {"on": "O", "ωB97M-V_charge_e": 0.38, "B3LYP-D4_bond_length_Å": 0.971}, "ωB97M-V_levels_eV": {"highest filled": -8.727, "lowest empty": 1.057}, "ωB97M-V_dipole_D": 5.67, "ωB97M-V_SMD_solvation_energy_kJ_per_mol": -292.5, "B3LYP-D4_zero_point_energy_kJ_per_mol": 130.6, "symmetry_number": 2, "searched": {"relaxations by the learned potential": 264, "constitutions ranked by DFT": 8, "forms that DFT began to relax": 7}, "other_forms": [{"form": "[SbO(OH)₂]⁻", "spin": "singlet", "shape": "trigonal pyramidal", "donors": {"OH": 2, "O": 1}, "free_energy_above_it_with_no_outer_waters_kJ_per_mol": {"ωB97M-V": 14.5, "PBE0-D3(BJ)": 12.0, "r²SCAN-D4": 15.4, "LC-ωPBE-D3(BJ)": 11.3}}], "its_clusters_with_outer_waters": [{"hydrogen_bonds_given_to_the_outer_waters": 3, "hydrogen_bonds_taken_from_them": 6, "ωB97M-V_charge_on_them_e": -0.43, "B3LYP-D4_bonds_to_the_centre_Å": {"OH": [2.039, 2.039, 2.157, 2.272]}, "ωB97M-V_chemical_potential_less_that_with_no_outer_waters_kJ_per_mol": -0.2}, {"hydrogen_bonds_given_to_the_outer_waters": 4, "hydrogen_bonds_taken_from_them": 6, "ωB97M-V_charge_on_them_e": -0.41, "B3LYP-D4_bonds_to_the_centre_Å": {"OH": [2.044, 2.045, 2.158, 2.257]}, "ωB97M-V_chemical_potential_less_that_with_no_outer_waters_kJ_per_mol": 1.3}, {"hydrogen_bonds_given_to_the_outer_waters": 4, "hydrogen_bonds_taken_from_them": 8, "ωB97M-V_charge_on_them_e": -0.54, "B3LYP-D4_bonds_to_the_centre_Å": {"OH": [2.044, 2.053, 2.189, 2.212]}, "ωB97M-V_chemical_potential_less_that_with_no_outer_waters_kJ_per_mol": -2.4}]}, {"species": "C₆H₈O₇", "spin": "singlet", "the_ligands'_movable_protons_are_on": {"alcohol O": 1, "carboxyl O (like atom 4)": 2, "carboxyl O (like atom 2)": 1}, "most_positive_proton": {"on": "O", "ωB97M-V_charge_e": 0.437, "B3LYP-D4_bond_length_Å": 0.977}, "ωB97M-V_most_negative_donor's_charge_e": -0.63, "ωB97M-V_levels_eV": {"highest filled": -10.718, "lowest empty": 0.805}, "ωB97M-V_dipole_D": 6.27, "ωB97M-V_SMD_solvation_energy_kJ_per_mol": -93.7, "B3LYP-D4_zero_point_energy_kJ_per_mol": 398.0, "symmetry_number": 1, "searched": {"relaxations by the learned potential": 528, "constitutions ranked by DFT": 5, "forms that DFT began to relax": 12}, "other_forms": [{"form": "C₆H₈O₇", "spin": "singlet", "the_ligands'_movable_protons_are_on": {"alcohol O": 1, "carboxyl O (like atom 4)": 2, "carboxyl O (like atom 2)": 1}, "conformation": "closed by a hydrogen bond from an acidic OH to another of its oxygens", "free_energy_above_it_with_no_outer_waters_kJ_per_mol": {"ωB97M-V": 4.2, "PBE0-D3(BJ)": 1.1, "r²SCAN-D4": 2.1, "LC-ωPBE-D3(BJ)": 2.2}}], "forms_compared_with_outer_waters": {"about": "Each is from its own search, and as DFT left it. Their free energies are by ωB97M-V and the learned potential's vibrations, and are unsure by about 10 kJ/mol. ", "forms": [{"form": "C₆H₈O₇", "spin": "singlet", "the_ligands'_movable_protons_are_on": {"alcohol O": 1, "carboxyl O (like atom 4)": 2, "carboxyl O (like atom 2)": 1}, "free_energy_kJ_per_mol": 0}, {"form": "C₆H₈O₇", "spin": "singlet", "the_ligands'_movable_protons_are_on": {"alcohol O": 1, "carboxyl O (like atom 4)": 2, "carboxyl O (like atom 2)": 1}, "conformation": "closed by a hydrogen bond from an acidic OH to another of its oxygens", "free_energy_kJ_per_mol": 3}]}, "its_clusters_with_outer_waters": [{"hydrogen_bonds_given_to_the_outer_waters": 3, "hydrogen_bonds_taken_from_them": 6, "ωB97M-V_charge_on_them_e": 0.13, "ωB97M-V_chemical_potential_less_that_with_no_outer_waters_kJ_per_mol": -11.0}, {"hydrogen_bonds_given_to_the_outer_waters": 3, "hydrogen_bonds_taken_from_them": 5, "ωB97M-V_charge_on_them_e": 0.15, "ωB97M-V_chemical_potential_less_that_with_no_outer_waters_kJ_per_mol": -15.3}, {"hydrogen_bonds_given_to_the_outer_waters": 3, "hydrogen_bonds_taken_from_them": 6, "ωB97M-V_charge_on_them_e": 0.14, "ωB97M-V_chemical_potential_less_that_with_no_outer_waters_kJ_per_mol": -0.6}]}, {"species": "[Sb(C₆H₄O₇)(H₂O)₂]⁻", "spin": "singlet", "coordination_number": 5, "shape": "irregular, and nearest to square pyramidal", "opposite_each_other": ["H₂O and carboxyl O (like atom 2) of C₆H₄O₇", "H₂O and carboxyl O (like atom 4) of C₆H₄O₇"], "bonds_to_the_centre": [{"donor": "alcohol O of C₆H₄O₇", "B3LYP-D4_lengths_Å": [2.003], "ωB97M-V_bond_orders": [0.65]}, {"donor": "carboxyl O (like atom 2) of C₆H₄O₇", "B3LYP-D4_lengths_Å": [2.135], "ωB97M-V_bond_orders": [0.48]}, {"donor": "carboxyl O (like atom 4) of C₆H₄O₇", "B3LYP-D4_lengths_Å": [2.186], "ωB97M-V_bond_orders": [0.43]}, {"donor": "H₂O", "B3LYP-D4_lengths_Å": [2.452, 2.511], "ωB97M-V_bond_orders": [0.25, 0.21]}], "ωB97M-V_charges_e": {"Sb": 1.66, "C₆H₄O₇": -2.83, "H₂O, on average": 0.09}, "most_positive_proton": {"on": "O", "ωB97M-V_charge_e": 0.43, "B3LYP-D4_bond_length_Å": 0.972}, "ωB97M-V_levels_eV": {"highest filled": -9.572, "lowest empty": 0.734}, "ωB97M-V_dipole_D": 21.52, "ωB97M-V_SMD_solvation_energy_kJ_per_mol": -391.6, "B3LYP-D4_zero_point_energy_kJ_per_mol": 405.2, "symmetry_number": 0.5, "searched": {"relaxations by the learned potential": 308, "constitutions ranked by DFT": 32, "forms that DFT began to relax": 9}, "other_forms": [{"form": "[Sb(C₆H₅O₇)(OH)(H₂O)]⁻", "spin": "singlet", "shape": "square pyramidal", "donors": {"alcohol O of C₆H₅O₇": 1, "carboxyl O (like atom 4) of C₆H₅O₇": 1, "carboxyl O (like atom 2) of C₆H₅O₇": 1, "H₂O": 1, "OH": 1}, "the_ligands'_movable_protons_are_on": {"carboxyl O (like atom 4)": 1}, "free_energy_above_it_with_no_outer_waters_kJ_per_mol": {"ωB97M-V": -2.8, "PBE0-D3(BJ)": -5.5, "r²SCAN-D4": -4.0, "LC-ωPBE-D3(BJ)": -5.5}}, {"form": "[Sb(C₆H₅O₇)(OH)]⁻", "spin": "singlet", "shape": "seesaw", "donors": {"alcohol O of C₆H₅O₇": 1, "carboxyl O (like atom 4) of C₆H₅O₇": 1, "carboxyl O (like atom 2) of C₆H₅O₇": 1, "OH": 1}, "the_ligands'_movable_protons_are_on": {"carboxyl O (like atom 4)": 1}, "free_energy_above_it_with_no_outer_waters_kJ_per_mol": {"ωB97M-V": -7.4, "PBE0-D3(BJ)": -9.9, "r²SCAN-D4": -6.7, "LC-ωPBE-D3(BJ)": -11.2}}], "B3LYP-D4_harmonic_wavenumbers_cm⁻¹": "28 32 51 76 99 113 117 129 137 174 185 201 208 235 245 267 287 292 320 324 384 401 413 433 501 528 547 572 590 617 623 698 712 728 822 850 906 920 922 942 944 1072 1091 1180 1204 1254 1299 1324 1338 1350 1386 1391 1423 1559 1560 1602 1636 1692 3058 3066 3113 3116 3122 3736 3788 3818", "B3LYP-D4_atoms_Å": "Sb 0.000 0.000 0.000; O 1.060 1.684 -0.228; C 2.386 1.434 -0.665; C 3.268 2.579 -0.177; C 3.343 2.750 1.348; O 3.925 3.784 1.763; O 2.854 1.855 2.104; C 2.376 1.339 -2.206; C 1.398 0.347 -2.838; O 1.499 0.118 -4.048; O 0.466 -0.223 -2.124; C 2.908 0.079 -0.116; O 1.979 -0.756 0.262; O 4.102 -0.202 -0.118; H 2.897 3.519 -0.614; H 4.296 2.445 -0.549; H 3.379 1.112 -2.595; H 2.099 2.331 -2.600; O -1.704 1.751 -0.579; O 0.503 0.620 2.319; H -1.353 2.644 -0.420; H -2.502 1.684 -0.028; H 1.361 1.133 2.239; H -0.151 1.241 2.680", "forms_compared_with_outer_waters": {"about": "Each is from its own search, and as DFT left it. Their free energies are by ωB97M-V and the learned potential's vibrations, and are unsure by about 10 kJ/mol. ", "forms": [{"form": "[Sb(C₆H₄O₇)(H₂O)₂]⁻", "spin": "singlet", "shape": "square pyramidal", "donors": {"alcohol O of C₆H₄O₇": 1, "carboxyl O (like atom 4) of C₆H₄O₇": 1, "carboxyl O (like atom 2) of C₆H₄O₇": 1, "H₂O": 2}, "free_energy_kJ_per_mol": 0}, {"form": "[Sb(C₆H₅O₇)(OH)(H₂O)]⁻", "spin": "singlet", "shape": "square pyramidal", "donors": {"alcohol O of C₆H₅O₇": 1, "carboxyl O (like atom 4) of C₆H₅O₇": 1, "carboxyl O (like atom 2) of C₆H₅O₇": 1, "H₂O": 1, "OH": 1}, "the_ligands'_movable_protons_are_on": {"carboxyl O (like atom 4)": 1}, "free_energy_kJ_per_mol": 2}]}, "its_clusters_with_outer_waters": [{"hydrogen_bonds_given_to_the_outer_waters": 3, "hydrogen_bonds_taken_from_them": 5, "ωB97M-V_charge_on_them_e": -0.08, "B3LYP-D4_bonds_to_the_centre_Å": {"alcohol O of C₆H₄O₇": [2.01], "carboxyl O (like atom 2) of C₆H₄O₇": [2.185], "carboxyl O (like atom 4) of C₆H₄O₇": [2.253], "H₂O": [2.364, 2.37]}, "ωB97M-V_chemical_potential_less_that_with_no_outer_waters_kJ_per_mol": -13.9}], "the_first_cluster's_B3LYP-D4_atoms_Å": "Sb 0.000 0.000 0.000; O 1.157 1.619 0.280; C 2.485 1.469 -0.187; C 3.389 2.366 0.656; C 3.433 2.028 2.149; O 4.055 2.828 2.896; O 2.865 0.971 2.564; C 2.525 1.871 -1.676; C 1.524 1.183 -2.603; O 1.663 1.357 -3.828; O 0.556 0.467 -2.133; C 2.959 -0.005 -0.074; O 2.001 -0.878 0.036; O 4.147 -0.309 -0.154; H 3.054 3.408 0.548; H 4.421 2.330 0.275; H 3.530 1.727 -2.100; H 2.307 2.950 -1.740; O -1.641 1.661 0.371; O 0.391 -0.052 2.337; H -1.336 2.450 0.893; H -2.290 1.195 0.973; H 1.291 0.373 2.404; H -0.226 0.552 2.853; O -1.134 1.571 3.767; H -0.548 1.705 4.550; H -1.102 2.410 3.247; O -0.751 -3.550 0.352; H -0.984 -4.488 0.292; H 0.181 -3.535 0.692; O -3.121 0.331 2.185; H -2.819 -0.609 2.140; H -2.597 0.706 2.921; O 2.555 -0.057 5.056; H 2.781 0.364 4.187; H 2.091 -0.881 4.800; O -0.231 0.263 -5.494; H 0.429 0.636 -4.858; H -0.886 -0.175 -4.930; O 0.751 1.827 5.739; H 0.557 1.815 6.688; H 1.389 1.077 5.577; O 1.207 5.046 2.537; H 1.592 4.649 3.362; H 1.878 4.895 1.854; O 2.337 3.913 4.744; H 1.767 3.208 5.126; H 3.017 3.437 4.212; O 1.796 -3.324 1.340; H 2.017 -2.488 0.874; H 1.609 -3.043 2.262; O -1.054 3.708 2.042; H -1.769 4.358 2.111; H -0.206 4.216 2.180; O -2.228 -2.279 2.284; H -1.702 -2.721 1.570; H -1.643 -2.288 3.057; O 1.091 -2.222 3.842; H 0.358 -2.656 4.304; H 0.682 -1.485 3.327"}], "run_times": ["a search by a learned potential (OrbMol-v2, with a cheap continuum), with single points by B3LYP-D4 in C-PCM water in PySCF, 2 runs (3 to 9 atoms): 18 to 67 s each on 8 vCPUs (AMD EPYC).", "relaxation of the likeliest forms by B3LYP-D4 in C-PCM water, in PySCF, 3 runs (3 to 12 atoms): 17 to 128 s each on 4 vCPUs (AMD EPYC).", "a search by a learned potential (OrbMol-v2, with a cheap continuum), with single points and forces by B3LYP-D4 in C-PCM water in PySCF (12 atoms): 98 s on 8 vCPUs (AMD EPYC).", "vibrations by B3LYP-D4 in C-PCM water, in PySCF, 3 runs (3 to 9 atoms): 5 to 127 s each on 4 vCPUs (AMD EPYC).", "def2-TZVPD single points in PySCF, in four functionals in SMD water, and in ωB97M-V also in C-PCM and a vacuum, 12 runs (3 to 21 atoms): 11 to 1,113 s each on 4 vCPUs (AMD EPYC, Intel Xeon).", "a search for forms with more bound waters by a learned potential (OrbMol-v2, with a cheap continuum), with single points by B3LYP-D4 in C-PCM water in PySCF (12 atoms): 28 s on 8 vCPUs (AMD EPYC).", "a search of outer waters by a learned potential (OrbMol-v2, with a cheap continuum), 11 runs (45 to 60 atoms): 600 to 1,332 s each on 32 vCPUs (AMD EPYC, Intel Xeon).", "relaxation with outer waters by B3LYP-D4 in C-PCM water, in PySCF, 9 runs (45 to 57 atoms): 586 to 1,266 s each on 16 vCPUs (AMD EPYC, Intel Xeon).", "vibrations with outer waters by B3LYP-D4 in C-PCM water, in PySCF, 15 runs (45 to 60 atoms): 1,543 to 3,791 s each on 32 vCPUs (AMD EPYC, Intel Xeon).", "def2-TZVPD single points in PySCF, in three functionals in SMD water, 3 runs (45 atoms): 596 to 642 s each on 16 vCPUs (AMD EPYC, Intel Xeon).", "a search by a learned potential (OrbMol-v2, with a cheap continuum), with single points by B3LYP-D4 in C-PCM water in PySCF (21 atoms): 308 s on 16 vCPUs (AMD EPYC).", "relaxation of the likeliest forms by B3LYP-D4 in C-PCM water, in PySCF, 2 runs (21 atoms): 449 to 549 s each on 8 vCPUs (AMD EPYC).", "a search by a learned potential (OrbMol-v2, with a cheap continuum), with single points and forces by B3LYP-D4 in C-PCM water in PySCF, 2 runs (21 to 30 atoms): 368 to 897 s each on 16 vCPUs (AMD EPYC).", "vibrations by B3LYP-D4 in C-PCM water, in PySCF, 5 runs (21 to 24 atoms): 385 to 1,291 s each on 16 vCPUs (AMD EPYC).", "def2-TZVPD single points in PySCF, in three functionals in SMD water, 8 runs (57 to 60 atoms): 830 to 1,675 s each on 32 vCPUs (AMD EPYC, Intel Xeon).", "relaxation of the likeliest forms by B3LYP-D4 in C-PCM water, in PySCF (27 atoms): 939 s on 16 vCPUs (AMD EPYC).", "def2-TZVPD single points in PySCF, in four functionals in SMD water, and in ωB97M-V also in C-PCM and a vacuum, 4 runs (21 to 27 atoms): 454 to 1,098 s each on 8 vCPUs (AMD EPYC, Intel Xeon).", "relaxation with outer waters by B3LYP-D4 in C-PCM water, in PySCF, 2 runs (60 atoms): 888 to 1,660 s each on 32 vCPUs (AMD EPYC)."]}